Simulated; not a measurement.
{"formula": "Zn3MoN4", "space_group": "Pmn2_1", "property": "band gap", "method": {"name": "HSE06, without phonons or spin–orbit coupling, but for the values that name the coupling", "program": "dft", "known_error": "In our tests on 150 semiconductors to which it gave 1 to 4 eV, HSE06 missed the measured gap by 0.3 eV on average, and was up to about 1 eV too narrow in ionic ones."}, "notes": ["Coordinates of k are in the reciprocal axes of the conventional cell."], "values": {"band_gap_eV": 3.29, "gap_type": "indirect", "valence_top_at": "zone-boundary point k = (0, 0.5, 0)", "conduction_bottom_at": "zone-boundary point k = (0.5, 0.5, 0.5)", "least_direct_gap_eV": 3.56, "least_direct_gap_at": "zone-boundary point k = (0, 0.5, 0)", "band_gap_with_spin_orbit_eV": 3.28}, "structure": {"cell": {"a": 6.499, "b": 5.623, "c": 5.296}, "sites": [["Zn", "2a", 0, 0.1669, 0], ["Zn", "4b", 0.2486, 0.3323, 0.4989], ["Mo", "2a", 0, 0.8299, 0.5], ["N", "2a", 0, 0.1429, 0.6162], ["N", "2a", 0, 0.8289, 0.1504], ["N", "4b", 0.2368, 0.6735, 0.6157]], "relaxed_in": "r²SCAN", "starting_structure": "a calculated one from the Materials Project"}, "ground_state": {"method": "r²SCAN", "program": "dft", "energy_above_hull_meV_per_atom": 0, "band_gap_eV": 2.46, "magnetic_order": "none"}, "notes_on_the_results": {"notes": ["The gap with spin–orbit coupling is HSE06's, less the 0.01 eV that the coupling takes from the gap in r²SCAN on this structure."]}, "run_times": {"this_property": ["HSE06 single point with band energies (16 atoms, 54 k-points, bands at 7 k-points): 92 s on 16 vCPUs (AMD EPYC).", "r²SCAN+SOC single point with band energies (16 atoms, 48 k-points, with a search for the band edges): 2.5 min on 16 vCPUs (AMD EPYC).", "Together these used 64 vCPU-minutes.", "Of these, the runs added for a study of the band edges with spin–orbit coupling used 39 vCPU-minutes."]}}